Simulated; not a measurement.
{"formula": "Ag9Zn2Sn", "space_group": "P4/mmm", "property": "orbital make-up of the electronic states", "method": {"name": "r²SCAN, with Löwdin's projections of the states", "program": "our DFT code", "known_error": "In our tests on 61 crystals, our DFT code and VASP agreed within 0.05 eV on a centre and 1 point on a share nine times in ten, but another choice of orbitals often changes a share by 10 to 60% of itself, and typically moves a centre by 0.1 eV, or by 0.3 for an early metal's d and 0.7 for a metal's p."}, "notes": ["Our DFT code projects the states on free atoms' orbitals, made orthogonal by Löwdin's method, and our own script averages over energy, so counts and shares are approximate.", "A shell's centre is the mean energy of the middle 80% of its filled states, over all its element's atoms, and its marks are the means around their 10% and 90% points. Its count includes its share of the bonds, so a formally empty shell has one too.", "In our tests against measurement (in arXiv:1505.05245 and arXiv:2007.11150), r²SCAN put the d states of Zn and Cd 1.6 to 3.2 eV too high.", "Energies are from the Fermi level, and states are counted down to −12 eV, or −17 for Zn 3d, Sn 5s and Sn 5p. A shell may have gaps between its marks, so its centre is a mean and needn't be a level. Weight in a distant band can pull a mark far out, and the centre too.", "Densities of states are of both spins, and are converged to about 5%, except beside narrow peaks and in dips. Those at the Fermi level are averaged over about 0.1 eV, so beside a steep edge they take in its tail.", "These states are calculated without spin–orbit coupling, which would split Sn 5p.", "The remaining notes are on the crystal's structure and ground state.", "r²SCAN puts grey tin, the reference for Sn, about 0.1 eV per atom too far below white tin, the metal (against the real difference in Mehl et al., arXiv:2010.07168). So a metal's formation energy can be about 0.1 eV too high for each Sn atom, as our fit to measured intermetallics also finds, with a wide scatter. That changes its energy above the hull only where elemental Sn is a competing phase."], "caution": "Some of these results are doubtful; see the notes after them.", "structure": {"cell": {"a": 4.161, "c": 11.964}, "sites": [["Ag", "1a", 0, 0, 0], ["Ag", "2e", 0, 0.5, 0.5], ["Ag", "2g", 0, 0, 0.3397], ["Ag", "4i", 0, 0.5, 0.1786], ["Zn", "2h", 0.5, 0.5, 0.3393], ["Sn", "1c", 0.5, 0.5, 0]], "relaxed_in": "r²SCAN", "starting_structure": "a calculated one from the Alexandria database"}, "values": {"filled_shells": {"Ag 4d": {"electrons_per_atom": 9.9, "centre_eV": -5.04, "lower_mark_eV": -6.3, "upper_mark_eV": -3.8}, "Zn 3d": {"electrons_per_atom": 10.0, "centre_eV": -7.72, "lower_mark_eV": -7.8, "upper_mark_eV": -7.1}, "Sn 5s": {"electrons_per_atom": 1.7, "centre_eV": -7.43, "lower_mark_eV": -9.6, "upper_mark_eV": -1.9}, "Sn 5p": {"electrons_per_atom": 3.2, "centre_eV": -3.28, "lower_mark_eV": -6.4, "upper_mark_eV": -0.4}}, "states_at_the_fermi_level_per_eV_per_atom": 0.24, "mean_states_per_eV_per_atom_in_ranges_from_the_fermi_level": {"−1.5 to 0 eV": 0.29, "−0.3 to 0 eV": 0.28, "0 to 0.3 eV": 0.24, "0 to 1.5 eV": 0.26}, "shares_at_the_fermi_level_percent": {"Sn 5p": 21, "Ag 4d": 12, "Sn 5s": 2, "the rest": 65}, "states_at_the_fermi_level_per_eV_per_atom_of_its_element": {"Ag 4d": 0.037, "Zn 3d": 0.004, "Sn 5s": 0.06, "Sn 5p": 0.61}}, "ground_state": {"method": "r²SCAN", "program": "our DFT code", "energy_above_hull_meV_per_atom": 30, "magnetic_order": "none"}, "notes_on_the_results": {"notes": ["Within 1.5 eV of the Fermi level the density of states, per eV and atom and averaged over about 0.1 eV, is highest (0.32) at −0.50 eV. Within 1.5 eV of the Fermi level it is lowest (0.19) at the lower end of that range.", "The rest of the states lies in shells that aren't named, such as most elements' outer s, or in no orbital, as between the atoms. At the Fermi level it is so large that the named shells are a poor description. Most metals' empty p shells aren't projected on, so their neighbours' counts and shares take in part of that weight."]}, "run_times": {"this_property": ["Our DFT code, r²SCAN single point with density of states (12 atoms, 243 k-points, 1,536-point k-mesh for the density of states): 15 s on 16 vCPUs (AMD EPYC)."]}}